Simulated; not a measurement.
{"title": "Selective deposition: binding and first reactions of thiophene on methylated amorphous SiO₂ (a model of SiOCH), with 2.8 Si–CH₃ and 1.4 OH per nm²", "series": [{"series": "Selective deposition: thiophene on each surface", "what_changes": "the surface"}, {"series": "Selective deposition: each inhibitor on methylated amorphous SiO₂ (a model of SiOCH), with 2.8 Si–CH₃ and 1.4 OH per nm²", "what_changes": "the inhibitor"}], "method": {"slab": "The slab was cut from a glass that the learned potential PET-MAD-S 1.6 quenched from the melt, and that r²SCAN+rVV10 relaxed to zero stress. Its lower part is held, and the cut bonds there are capped with H or OH. That potential chose which silanols to condense, and CH₃ then took the place of four of the six OH that were left. One OH lies in the open, and the other is sheltered, on a Si that also bears a CH₃. r²SCAN+rVV10 relaxed that, and found none of a learned potential's annealed forms lower. For this record DFT relaxed all but the 34 held atoms of the slab's 109 (Si₂₉C₄H₂₀O₅₆), in a periodic cell of 12.05 by 12.04 Å at 91° (1.45 nm²) that is 30 Å high.", "dft": "Plane-wave PAW DFT, with a cutoff of 540 eV (around which the plane waves fade out), the Γ point alone, Gaussian smearing of 0.01 eV and a dipole correction. Each gas is one molecule in a box, at the same cutoff. Structures were converged on r²SCAN+rVV10's own forces, to 0.03 eV/Å unless a doubt says otherwise, by our optimiser, in which a learned potential only chooses the next point. Each energy is then a single point with a search for lower electronic states, magnetic ones included. The values in HSE06-D3(BJ), optB88-vdW, rev-vdW-DF2 and ωB97M-V are such single points on r²SCAN+rVV10's structures, and not those methods' own minima or saddles.", "search_for_poses": "Poses of the whole molecule were proposed by the learned potential PET-MAD-S 1.6.0 and another learned potential, from 240 starts and by brief heating. DFT relaxed 6 of the lowest. The bound state is the lowest that stayed whole, of those and of the reactions' own starts, and a lower one may exist.", "search_for_reactions": "None of the sorts of reaction that we search suits this molecule and face, so only its binding was calculated. That doesn't show that it can't react.", "states": "All of these are r²SCAN+rVV10's, unless a key names another method. An atom's number is its place in the cell, and a bonded neighbour is any atom within about 1.3 times the sum of the covalent radii, which at a saddle can be a mere contact. An imaginary wavenumber is from DFT's curvature along a direction that the optimiser's model gave, so its size is a lower limit. A slab's gap and edges are those of the whole thin slab at its k-points, surface states and underside included, so they aren't the material's own. Where a molecule has no bound empty level, its LUMO is a state of its box. The dipole is the whole cell's, and is positive where its positive end is on top. Positions are those of the molecule and the atoms that hold it, with the vacuum along +z."}, "known_errors": ["This method's transition states missed our check against measurements: r²SCAN+rVV10 put 18 of 19, mostly of small molecules on silicon and metals, lower against the gas than experiments do, and was off by 0.38 eV on average (76% of their mean size, or 3.7 decades in a rate at 250 °C), and rev-vdW-DF2 by 0.30 eV (59%). A second check judged r²SCAN+rVV10's mean errors by pass marks that we fixed beforehand. Its measurements are mostly of small molecules, and its desorptions mostly of weakly bound ones, near 200 K. The 55 free-energy barriers to desorption from metals were 22% off, mostly too high, which passes, but is no better than guessing one value for all (rev-vdW-DF2 was 30% off, mostly too low, and misses). Without Au and Ag r²SCAN+rVV10's error is 32%, which would miss. The 31 on bare oxides and graphite were 18% off, which passes (rev-vdW-DF2 was 29% off, and misses). The 20 prefactors of desorption were 1.5 decades off, mostly too high, which only just passes, but is no better than guessing one value for all. The 16 free-energy barriers to a first reaction on metals were 26% off, mostly too low, which misses (rev-vdW-DF2 was 26% off, mostly too low, and misses). The 14 free-energy barriers to a layer's decomposition on metals were 51% off, mostly too high, which misses, and is no better than guessing one value for all (rev-vdW-DF2 was 50% off, and misses). The worst was four times too high, in a perfect layer that left its fragments no free site, and 3 more layers gave no value. The 10 chances that a precursor reacts at a collision were 4.2 decades off, too high in 8, which misses, and is no better than guessing one value for all (rev-vdW-DF2 was 4.0 decades off, too high in 8, and misses). About half of those references are our estimates from the dose that saturates a face, whereas the calculation is for its best site. The 12 chances that H₂ or CH₄ reacts at a collision with a metal were 1.6 decades off, too high in 12, which passes (rev-vdW-DF2 was 1.0 decades off, too high in 10, and passes). The 43 full layers' densities were 27% off, which misses. On metals the outcome was right for 42 of 43 molecules that react on heating, and 18 of 27 that leave whole, which misses. Another 5 of its slowest cases hadn't ended. No rate was checked for a precursor of Mo, Ru or Hf, on a native oxide, or for any precursor on a layer.", "In r²SCAN+rVV10, 39 bound states moved by 0.02 eV on average (1% of the binding), and by 0.2 eV at most. The tops of 34 fastest reactions moved by 0.11 eV (11% of the barrier): four were lower by 0.1 to 0.5 eV, and three were higher, the worst by 0.8 and 1.2 eV. Once a slower reaction's top fell by 0.5 eV, which made it the fastest. Both searches share their potentials and their rules for sites, so they can miss the same path.", "Outside the rates, energies are electronic ones, extrapolated to no smearing, with no zero-point, thermal or entropy terms and no spin–orbit coupling. They hold for this slab and coverage, and the slab's size wasn't varied for this case.", "The face is one ideal slab, without steps, defects or impurities other than any that its description names, and it carries one such molecule in each cell.", "These are calculated steps on ideal slabs, and no forecast of whether or where a film grows, even where the methods agree. A rule that we built on such steps called 22 of 50 published cases of selective deposition rightly (44%), where always saying “no selectivity” gets 25.", "The SiOCH slab may not be in its lowest form. "], "doubts": ["This is one patch of 1.5 nm² of one glass, whose sites differ from each other and from other patches'. It has strained small rings, and hollows about 5 Å deep. Its methyls are all on top, where a real low-k film also has them inside, and often pores."], "binding": {"value": {"quantity": "adsorption energy, which is negative where it binds. With its sign turned it's the barrier to desorption, if none lies in the way of adsorption", "eV": {"r²SCAN+rVV10": -0.56, "HSE06-D3(BJ)": -0.68, "optB88-vdW": -0.72, "rev-vdW-DF2": -0.51, "ωB97M-V": -0.62}, "agreement": "The slab's 5 methods with dispersion agree on the sign, and span 0.21 eV, or 37% of r²SCAN+rVV10's value."}, "relaxed_poses_above_the_lowest_in_r²SCAN+rVV10_eV": "0.00, 0.01, 0.02, 0.03, 0.03, 0.03. These are the relaxations' own energies, before any search for a lower magnetic state.", "held_by": "no bond or hydrogen bond, going by distances", "shortest_distances_Å": {"its C to the face's H": 2.64}, "states": {"the surface alone": {"bonded_neighbours_Å": {"H92": "C90 1.09", "H103": "C102 1.09"}, "bader_charges_e": {"H92": 0.02, "H103": 0.02}, "gap_eV": {"r²SCAN+rVV10": 6.29, "HSE06-D3(BJ)": 7.33}, "band_edges_from_the_vacuum_eV": {"r²SCAN+rVV10": {"highest_filled": -7.73, "lowest_empty": -1.43}, "HSE06-D3(BJ)": {"highest_filled": -8.57, "lowest_empty": -1.24}}, "dipole_e_Å": -0.13}, "the free molecule": {"bonded_neighbours_Å": {"C110": "H115 1.08, C114 1.37, C111 1.42", "S113": "C112 1.71, C114 1.71", "C114": "H118 1.08, C110 1.37, S113 1.71"}, "bader_charges_e": {"C110": 0.01, "S113": 0.26, "C114": -0.24}, "homo_lumo_gap_eV": {"r²SCAN+rVV10": 4.88, "HSE06-D3(BJ)": 5.65}}, "the bound molecule": {"bonded_neighbours_Å": {"H92": "C90 1.09", "H103": "C102 1.09", "C110": "H115 1.08, C114 1.37, C111 1.42", "S113": "C112 1.71, C114 1.71", "C114": "H118 1.08, C110 1.37, S113 1.71"}, "bader_charges_e": {"H92": 0.04, "H103": 0.04, "C110": 0.0, "S113": 0.24, "C114": -0.25, "sum over the atoms from the gas": 0.03}, "gap_eV": {"r²SCAN+rVV10": 4.61, "HSE06-D3(BJ)": 5.27}, "dipole_e_Å": -0.13}}, "vibrations": {"method": "r²SCAN+rVV10, harmonic, with imaginary wavenumbers written as negative", "moving_atoms": "C4H4S", "zero_point_energy_less_the_reactants_eV": 0.02, "wavenumbers_per_cm": [3242, 3233, 3209, 3186, 1530, 1439, 1384, 1269, 1098, 1093, 1062, 932, 888, 881, 852, 763, 740, 692, 620, 591, 471, 115, 90, 54, 37, 27, 23]}, "positions_Å": "C90 11.83 5.10 16.03; H92 12.92 4.97 15.97; C102 19.19 6.09 15.78; H103 18.32 5.48 15.55; C110 15.90 4.56 15.03; C111 15.90 3.19 14.69; C112 15.58 2.38 15.74; S113 15.29 3.29 17.16; C114 15.59 4.77 16.35; H115 16.11 5.36 14.34; H116 16.14 2.81 13.70; H117 15.53 1.30 15.76; H118 15.51 5.71 16.88"}, "rates": {"about": "Rates are by transition-state theory, from each named method's energies on r²SCAN+rVV10's structures, with a value for each temperature. The spread is the range of the methods' logarithms. rev-vdW-DF2 and optB88-vdW are close kin, so their agreement shows little. Gases are ideal, with their translation, rigid rotation, symmetry number and spin. Calculated vibrations are r²SCAN+rVV10's harmonic ones, of the whole molecule and of the surface's light atoms that it engages. A small imaginary one counts as real, and any under 50 cm⁻¹ is raised to that. Every site is taken to cover 0.2 nm², to match the calculated one, to ignore its neighbours and to trap each molecule that strikes it while it's empty. Desorption follows from that by detailed balance. “At once” marks a constant over kT/h, about 10¹³ s⁻¹, where this theory fails and no spread is given. Tunnelling, other conformers and a weakly bound molecule's free gliding are left out, so the spread isn't the whole error. These are single steps on an ideal face, and not rates of growth.", "celsius": [150, 250, 350, 450], "gas_pressure_Pa": 10, "log10_collisions_with_a_site_per_second": [4.4, 4.4, 4.4, 4.3], "the_whole_molecule": {"vibrations": "calculated", "entropy_of_adsorption_J_per_mol_K_at_250_C_and_1_bar": -146, "desorption": {"log10_prefactor_per_second_at_250_C": 15.8, "arrhenius_activation_energy_eV_at_250_C": {"r²SCAN+rVV10": 0.44, "rev-vdW-DF2": 0.4, "optB88-vdW": 0.61, "HSE06-D3(BJ)": 0.57, "ωB97M-V": 0.51}, "log10_rate_constant_per_second": {"r²SCAN+rVV10": [10.5, 11.6, 12.2, 12.7], "rev-vdW-DF2": [11.0, 12.0, 12.6, 13.0], "optB88-vdW": [8.5, 10.0, 10.9, 11.5], "HSE06-D3(BJ)": [9.0, 10.3, 11.2, 11.8], "ωB97M-V": [9.7, 10.9, 11.7, 12.2], "spread": [2.5, 2.0, 1.7, 1.5]}}, "log10_share_of_sites_taken_if_it_did_not_react": {"r²SCAN+rVV10": [-6.1, -7.2, -7.9, -8.4], "rev-vdW-DF2": [-6.6, -7.6, -8.2, -8.7], "optB88-vdW": [-4.1, -5.6, -6.5, -7.2], "HSE06-D3(BJ)": [-4.6, -5.9, -6.8, -7.5], "ωB97M-V": [-5.3, -6.5, -7.3, -7.9], "spread": [2.5, 2.0, 1.7, 1.5]}}}, "run_times": ["placing of the adsorbate's starts, by geometry alone: 3 s on 4 vCPUs (AMD EPYC).", "relaxations with a learned potential, and not DFT, 2 runs (118 atoms): 2 to 51 s each on one shared H100.", "anneals by molecular dynamics, and relaxations with a learned potential, and not DFT (118 atoms): 31 s on one shared H100.", "search for poses with the learned potential PET-MAD-S 1.6.0 and D3 (118 atoms): 2,379 s on 16 vCPUs (AMD EPYC).", "r²SCAN+rVV10 relaxation, with the learned potential PET-MAD choosing the steps, 8 runs (109 to 118 atoms): 37 to 103 s each on 16 vCPUs (AMD EPYC, Intel Xeon).", "r²SCAN+rVV10 single point, with a search for lower electronic states, 3 runs (109 to 118 atoms): 43 to 139 s each on 16 vCPUs (AMD EPYC).", "r²SCAN+rVV10 relaxation of a molecule in the DFT code, with the learned potential PET-MAD choosing the steps (9 atoms): 40 s on 8 vCPUs (Intel Xeon).", "r²SCAN+rVV10 single point of a molecule in the DFT code, with a search for lower electronic states (9 atoms): 29 s on 8 vCPUs (AMD EPYC).", "r²SCAN+rVV10 force constants by finite differences in the DFT code, 2 runs (118 atoms): 391 to 590 s each on 16 vCPUs (AMD EPYC).", "r²SCAN+rVV10 force constants by finite differences in the DFT code (9 atoms): 503 s on 8 vCPUs (Intel Xeon).", "rev-vdW-DF2 single point, with a search for lower electronic states, 2 runs (109 to 118 atoms): 36 to 82 s each on 16 vCPUs (AMD EPYC).", "optB88-vdW single point, with a search for lower electronic states, 2 runs (109 to 118 atoms): 33 to 142 s each on 16 vCPUs (AMD EPYC).", "HSE06-D3(BJ) single point, with a search for lower electronic states (109 atoms): 15 s on one H200.", "ωB97M-V single point, with a search for lower electronic states (109 atoms): 31 s on one H200.", "rev-vdW-DF2 single point of a molecule in the DFT code, with a search for lower electronic states (9 atoms): 38 s on 8 vCPUs (Intel Xeon).", "optB88-vdW single point of a molecule in the DFT code, with a search for lower electronic states (9 atoms): 37 s on 8 vCPUs (Intel Xeon).", "HSE06-D3(BJ) single point of a molecule in the DFT code, with a search for lower electronic states (9 atoms): 62 s on 8 vCPUs (Intel Xeon).", "ωB97M-V single point of a molecule in the DFT code, with a search for lower electronic states (9 atoms): 159 s on 8 vCPUs (Intel Xeon).", "HSE06-D3(BJ) single point, with a search for lower electronic states (118 atoms): 328 s on 16 vCPUs (AMD EPYC).", "ωB97M-V single point, with a search for lower electronic states (118 atoms): 1,006 s on 16 vCPUs (AMD EPYC)."]}